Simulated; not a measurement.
{"formula": "Zr4V3WFe4", "space_group": "Amm2", "property": "Bader charges", "method": {"name": "r²SCAN, with Bader's analysis of the density", "program": "our DFT code", "known_error": "In our tests on over 100 crystals, our DFT code's and VASP's mean charges of an element differed by 0.01 e in the median, and by about 0.3 e at most, in perchlorates, where our DFT code's match a calculation with all the electrons."}, "notes": ["Sites are numbered by element in the order of the structure's list, and are given only where an element's atoms differ by 0.05 e or more.", "A Bader charge is not an oxidation state: in a salt it's usually smaller, and in an alloy it also counts how the atoms share the space.", "Our own script averages the atoms' charges, and gives any maximum of the density on a bond between two like atoms of a non-metal or metalloid to those atoms.", "Electrons between the atoms, as in an electride, count as an atom's unless the density has a maximum there.", "The values leave out spin–orbit coupling.", "The remaining notes are on the crystal's structure and ground state.", "r²SCAN puts the magnetic metals Cr, Fe and Co too low in energy beside many of their compounds, so one that has been made can seem unstable, most of all where that element is among its competing phases.", "r²SCAN can give a metal moments that are too large, or that the real one lacks, and can choose the wrong order."], "structure": {"cell": {"a": 8.442, "b": 5.151, "c": 8.858}, "sites": [["Zr", "4c", 0.1855, 0, 0], ["Zr", "4c", 0.3059, 0, 0.3307], ["V", "2a", 0, 0, 0.506], ["V", "4e", 0.5, 0.2508, 0.5813], ["W", "2b", 0.5, 0, 0.834], ["Fe", "4c", 0.2446, 0, 0.6662], ["Fe", "4d", 0, 0.2483, 0.255]], "relaxed_in": "r²SCAN", "starting_structure": "a calculated one, made by putting other elements into a structure from the Materials Project or the Crystallography Open Database and relaxing it with the learned potential PET-OMat"}, "values": {"mean_charges_e": {"Zr": 1.25, "V": 0.13, "W": -1.59, "Fe": -0.95}, "charges_of_unlike_sites_e": {"V1": 0.23, "V2": 0.08, "Fe1": -1.02, "Fe2": -0.89}, "mean_basin_volumes_Å3": {"Zr": 15.1, "V": 13.9, "W": 23.1, "Fe": 16.9}}, "ground_state": {"method": "r²SCAN", "program": "our DFT code", "energy_above_hull_meV_per_atom": 19, "magnetic_order": "antiferromagnetic"}, "run_times": {"this_property": ["Our DFT code, r²SCAN single point with Bader charges (24 atoms, 256 k-points, spin-polarised): 4.1 min on 16 vCPUs (AMD EPYC)."]}}